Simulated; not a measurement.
{"formula": "Nb9Pt4Ga", "space_group": "I4/mcm", "property": "relaxed structure and formation energy", "method": {"name": "r²SCAN", "program": "dft", "known_error": "On alloys and other crystals with few anions or none in our tests, it missed measured formation enthalpies by 0.05 eV per atom and volumes by 1.5% on average. Its competing phases and elements may have used any of our builds. Put on one zero, their energies agreed within 0.13 meV per atom in nine of ten, but about one magnetic run in fifty ended in another state."}, "notes": ["A learned potential took the relaxation's first steps, and DFT finished it. No distortion of lower symmetry was looked for, except any that an order of spins or orbitals brings, so the crystal may be unstable against one.", "The values with spin–orbit coupling rest on a further run, with no atom moved. All the others leave it out.", "The hull is built from a list of measured and predicted phases of these elements, in the same method. Most of those were relaxed by a learned potential and then loosely by DFT, which in a few left the potential's cell as it was.", "In our tests the cohesive energies of 22 transition metals missed by 0.4 eV per atom on average, and a compound carries its elements' errors in proportion.", "The states at the Fermi level are averaged over about 0.1 eV.", "A label such as Nb1 counts that element's sites, in the structure's order.", "The formation energy is relative to bcc Nb, fcc Pt and α-Ga.", "Our list of phases has no other structure of this formula, so none was compared."], "values": {"formation_energy_eV_per_atom": -0.523, "energy_above_hull_meV_per_atom": 14, "cohesive_energy_eV_per_atom": 6.48, "band_gap_eV": 0.0, "states_at_fermi_level_per_eV_per_atom": 0.73, "unenhanced_sommerfeld_coefficient_mJ_per_K2_per_mol_of_atoms": 1.73, "density_g_per_cm3": 11.78, "volume_Å3_per_atom": 16.98, "magnetic_order": "none", "formation_energy_with_spin_orbit_eV_per_atom": -0.527, "band_gap_with_spin_orbit_eV": 0.0, "states_at_fermi_level_with_spin_orbit_per_eV_per_atom": 0.69, "dimensions_of_bonding": 3, "is_polar": false, "nearest_neighbours_Å": {"Ga–Ga": 2.61, "Nb–Nb": 2.61, "Pt–Pt": 2.61}, "neighbours": {"Nb1": "10 Nb (2 at 2.61 and 8 at 3.24 Å) and 4 Pt at 2.74 Å", "Nb2": "9 Nb (2 at 2.67 to 2.68 and 7 at 3.11 to 3.24 Å) and 5 Pt (2 at 2.83, 1 at 2.86 and 2 at 2.94 Å)", "Nb3": "10 Nb (1 at 2.67 and 9 at 3.03 to 3.45 Å), 2 Ga at 2.77 Å and 3 Pt (2 at 2.89 and 1 at 2.93 Å)", "Pt1": "4 Pt (2 at 2.61 and 2 at 2.70 Å) and 8 Nb (4 at 2.83 and 4 at 2.89 Å) [icosahedron]", "Pt2": "2 Pt at 2.70 Å and 10 Nb at 2.74 to 2.94 Å [icosahedron]", "Ga": "2 Ga at 2.61 Å and 8 Nb at 2.77 Å"}, "lowest_mixture_of_other_formulas": [{"formula": "Nb3Pt", "space_group": "Pm-3n", "share_of_atoms": 0.5, "formation_energy_eV_per_atom": -0.457, "structure_is_from": "the Materials Project"}, {"formula": "NbPt", "space_group": "P4/mmm", "share_of_atoms": 0.321, "formation_energy_eV_per_atom": -0.71, "structure_is_by_analogy": true}, {"formula": "Nb3Ga2", "space_group": "P4/mbm", "share_of_atoms": 0.179, "formation_energy_eV_per_atom": -0.449, "structure_is_from": "the Materials Project"}], "energy_above_that_mixture_meV_per_atom": 14}, "structure": {"cell": {"a": 13.507, "c": 5.211}, "sites": [["Nb", "4b", 0, 0.5, 0.25], ["Nb", "16k", 0.0686, 0.2913, 0], ["Nb", "16k", 0.0807, 0.8382, 0], ["Pt", "8e", 0.25, 0.25, 0.25], ["Pt", "8h", 0.126, 0.626, 0], ["Ga", "4a", 0, 0, 0.25]], "relaxed_in": "r²SCAN", "before_relaxation": {"source": "a guess, made by putting other elements into another crystal's structure, and relaxing or resizing it with learned potentials", "space_group": "I4/mcm", "cell": {"a": 13.52, "c": 5.214}, "sites": [["Nb", "4b", 0, 0.5, 0.25], ["Nb", "16k", 0.0684, 0.2898, 0], ["Nb", "16k", 0.0822, 0.8386, 0], ["Pt", "8e", 0.25, 0.25, 0.25], ["Pt", "8h", 0.1249, 0.6249, 0], ["Ga", "4a", 0, 0, 0.25]]}}, "notes_on_the_results": {"notes": ["The relaxed crystal is itself among the listed phases, one built by analogy with a form of Nb₉Ni₄Ge.", "No lower state came from starting with parallel or opposed spins."]}, "run_times": {"relaxation_and_ground_state": ["The learned potential PET-MAD, first guess at the structure, which DFT may not use (28 atoms): 13 s on 4 vCPUs (AMD EPYC).", "r²SCAN single point, 3 runs (28 atoms): from 25 s (80 k-points, light settings) to 71 s (24 k-points, spin-polarised) on 4 vCPUs (Intel Xeon), summing to 2.3 min.", "r²SCAN single point, 10 runs: from 16 s to 52 s (both of those: 28 atoms, 81 k-points, spin-polarised, light settings) on 16 vCPUs (Intel Xeon), summing to 5.2 min.", "r²SCAN relaxation (28 atoms, 81 k-points, 5 steps): 47 s on 16 vCPUs (Intel Xeon).", "r²SCAN single point with band energies (28 atoms, 96 k-points, bands at 82 k-points): 34 s on 16 vCPUs (Intel Xeon).", "r²SCAN single point with density of states (28 atoms, 81 k-points, 648-point k-mesh for the density of states): 40 s on 16 vCPUs (Intel Xeon).", "r²SCAN+SOC single point with density of states (28 atoms, 81 k-points, 648-point k-mesh for the density of states): 2.6 min on 16 vCPUs (Intel Xeon).", "Together these used 2.8 vCPU-hours."]}}